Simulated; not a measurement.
{"formula": "NaNdTiO4", "space_group": "P4/nmm", "property": "point defect", "of": {"defect": "Al on Ti's site"}, "method": {"name": "r²SCAN supercell at one k-point, searched from several starting structures in PBEsol, corrected for its size, and set against HSE06's band edges", "program": "VASP 6.6.1, with our DFT code for the band edges and the permittivity, and pydefect 0.10.1 for the correction", "known_error": "Twenty-four acceptors' levels were 0.26 eV from measured ones on average, and mostly too deep; formation energies were 0.5 eV off for Schottky and Frenkel pairs, nearly all in halides, and a like calculation of neutral oxygen vacancies was 0.8 eV off."}, "notes": ["Charges from +3 to −1 were calculated, in a supercell of 112 atoms whose images lie 10.5 Å apart. There, at one mean-value k-point, away from Γ, VASP relaxed 15 defect structures with PBEsol, and then, with r²SCAN, the best at each charge that the defect held. A relaxation stops, often at its first step in the second functional, once it is predicted to gain under 4 meV more in the first or 8 meV in the second, and that gain is counted. One that runs out of steps may have up to 50 meV left. The size correction (after Kumagai and Oba) uses a static permittivity of 11 to 29 by axis.", "This Al has no valence electron left to give once the defect's charge is −1, so at +1 the further holes are on the host's atoms. Only the nearest neighbours are listed, so longer bonds may be left out.", "The remaining notes are on the crystal's structure and ground state.", "Nd is calculated as trivalent, with its 4f electrons held in the core, so their moment and levels are left out. Its PAW file is pslibrary's, regenerated with an added f projector that was set by agreement with VASP.", "The gap in r²SCAN is usually too narrow, but the 4f levels that are left out, above all Pr's and Tb's, can really lie inside a wide gap, and make the real one narrower still."], "caution": "Some of these results are doubtful; see the notes after them.", "structure": {"origin_choice": 2, "cell": {"a": 3.722, "c": 13.024}, "sites": [["Na", "2c", 0.25, 0.25, 0.0825], ["Nd", "2c", 0.25, 0.25, 0.3912], ["Ti", "2c", 0.25, 0.25, 0.773], ["O", "2c", 0.25, 0.25, 0.5704], ["O", "2c", 0.25, 0.25, 0.9071], ["O", "4f", 0.75, 0.25, 0.2645]], "relaxed_in": "r²SCAN", "starting_structure": "a calculated one from the Materials Project"}, "values": {"stable_charges": null, "transition_levels": null, "formation_energy_with_fermi_level_at_valence_band_top_eV": null, "formation_energy_with_fermi_level_in_mid_gap_eV": null}, "ground_state": {"method": "r²SCAN", "program": "our DFT code", "energy_above_hull_meV_per_atom": 0, "magnetic_order_without_4f_moments": "none"}, "notes_on_the_results": {"notes": ["The perfect crystal gains by a distortion that a defect or a carrier set off in another calculation, so it is probably unstable at 0 K, and these numbers are for the undistorted form.", "The band edges are HSE06's, by our DFT code, 4.3 eV apart. Aligned by the mean electrostatic potential, HSE06's valence-band top lies 0.73 eV below r²SCAN's, and its conduction-band bottom 0.53 eV above r²SCAN's, whose gap is 3.03 eV with the supercell's settings. The 4f electrons of Nd are held in the core, so any band edge, level or trapping that they would bring is left out. Unless it is said below, a deep level stays put while those edges move, so its depth changes by that edge's shift.", "The defect's levels aren't settled, since at a charge of −1 a run didn't finish or didn't settle.", "The study goes on without counting those runs of the defect, so none of the numbers below is settled. As the Fermi level rises through the gap, the defect's charge goes from +2 to +1, then 0, then −1. (+2/+1) lies 0.59 eV above the valence-band top and 3.70 eV below the conduction-band bottom. (+1/0) lies 0.88 eV above the valence-band top and 3.41 eV below the conduction-band bottom. (0/−1) lies 1.03 eV above the valence-band top and 3.26 eV below the conduction-band bottom.", "At a charge of −1, it has 5 O at 1.75 to 1.88 Å, where Ti had 5 O at 1.75 to 1.92 Å. At a charge of 0, with one unpaired electron and 76% of the atoms' spin on one O, it has 5 O at 1.83 to 1.87 Å, where Ti had 5 O at 1.75 to 1.92 Å. At a charge of +1, it has 6 O at 1.78 to 1.94 Å, where Ti had 5 O at 1.75 to 1.92 Å, and lies 0.6 Å off the site, and one O atom has moved 1.1 Å off its site, and two O have formed a bond of 1.53 Å. At a charge of +2, with one unpaired electron and 46% of the atoms' spin on two O, it has 6 O at 1.77 to 1.97 Å, where Ti had 5 O at 1.75 to 1.92 Å, and lies 0.6 Å off the site, and one O atom has moved 1.1 Å off its site, and two O have formed a bond of 1.43 Å.", "Formation energy, not settled: 0.35 eV with the Fermi level in mid-gap (0.00 eV at the valence-band top and −1.79 eV at the conduction-band bottom), under the conditions of growth that favour the defect most, with chemical potentials, counted from the elements at 0 K, of −7.20 eV for Al and −8.76 eV for Ti, in equilibrium with O₂ gas at 1000 K and 1 bar, solid Na₂TiO₃ from Alexandria, solid Nd₂O₃ from the Materials Project and solid NdAlO₃ from the Materials Project. Where the energy is below zero, the defect would form until it had moved the Fermi level.", "At a charge of 0 the defect can capture an electron from the conduction-band bottom, which frees 3.26 eV. Its luminescence isn't settled, since its levels aren't, so these numbers are only for information. The atoms then move, by 4.6 amu^½ Å in mass-weighted distance, and give 1.46 eV to phonons, so the emission peaks at 1.79 eV. Of that relaxation, 0.34 eV is the correction for the cell's size, mostly for the ions' polarisation beyond it. The motion and its forces are only those within the cell. By the forces that set off that motion, the phonons' mean energy is 53 meV, and so the Huang–Rhys factor is 28. That makes the band 0.65 eV wide at half its height in the cold, and 0.74 eV at 300 K. The two states' parabolas cross 0.55 eV up, which is the classical barrier to capture without light. Any error in HSE06's gap passes into these energies.", "At a charge of −1 at least one starting structure didn't settle, or rearranged the whole cell, and is left out."]}, "run_times": {"this_property": ["Our DFT code, r²SCAN single point (14 atoms, 50 k-points): 7 s on 4 vCPUs (AMD EPYC).", "Our DFT code, HSE06 single point with band energies (14 atoms, 36 k-points, bands at 1 k-point): 48 s on 16 vCPUs (AMD EPYC).", "Our DFT code, r²SCAN single point with band energies (14 atoms, 128 k-points, bands at 4 k-points): 8 s on 4 vCPUs (AMD EPYC).", "Our DFT code, r²SCAN DFPT Γ-point phonons, permittivity and Born charges with their ground state (14 atoms, 50 k-points, 144-point k-mesh for the field's response in a reduced basis, 288-point k-mesh for the sum of the electric susceptibility): 3.0 min on 16 vCPUs (AMD EPYC).", "pydefect, finite-size charge corrections, 16 runs: 3 to 5 s each on 4 vCPUs (AMD EPYC), summing to 51 s.", "Its runs, timed or not, include those on the perfect crystal, and any on an element, but not those behind its hull of competing phases."]}}